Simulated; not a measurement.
{"guest": "Hf", "face": "NiSi(111)", "about": "Hf in place of Ni, from the face inwards. That bears on whether it gathers at the face of a growing film of NiSi, or is buried in it. The face was cut from the crystal with a = 5.16, b = 3.36, c = 5.60 Å, with Ni and Si outermost.", "method": "Plane-wave PAW DFT in VASP 6.6.1, with its usual datasets at 450 eV. rev-vdW-DF2 made the structures, from the proposals of the learned potential PET-MAD. RPBE, BEEF-vdW and r²SCAN+rVV10 are single points on those, with all lengths scaled to each one's own lattice. The face is an ideal one, in a small cell with no other defect, and energies are electronic unless they say otherwise. The slab is Ni36Si40, 10.7 Å thick with its lowest 26 atoms held, in a cell of 0.77 nm² by 24.3 Å. Its k-mesh is 2×3 shifted for structures and 4×5 shifted for energies, which are extrapolated from a Gaussian smearing of 0.2 eV, and have a dipole correction. The slab's runs have no spin, and each state was tested for a magnet from one start in rev-vdW-DF2. As the clean slab relaxed, an atom moved by 0.33 Å from the ideal cut. Against rev-vdW-DF2's, lengths are +1.0% in RPBE, +0.5% in BEEF-vdW, -0.8% in r²SCAN+rVV10. The guest is counted from solid Hf, and the atom that it replaces from ferromagnetic solid Ni, which needn't be in equilibrium with this compound.", "search": "One Ni atom was replaced in each of 4 of its planes. At each site, PET-MAD relaxed 32 starts up to 1.5 Å off the site, and DFT the lowest one or two that stayed within 2.4 Å of it and left the other atoms on theirs. Any structure in which whole planes of the film had slid was set aside, even if lower, since these values are for the unfaulted film. The guest may be lower between the atoms, on top of the face, or where a neighbour has filled the site, none of which is sought here, and nor is any barrier.", "known_errors": ["Our check against measurements, mostly quoted ones, had only lone atoms in pure metals, with no halogen and only two on a lattice site. It added the interstitials' zero-point energies. For the deepest H's energy against the enthalpy of solution in the bulk, in 14 cases (H), rev-vdW-DF2 was off by a mean 0.11 eV (24% of their mean size), and by 21% in the changes between them, which met our mark. The first figure is 42% in RPBE, 52% in BEEF-vdW and 23% in r²SCAN+rVV10. For the face's state against the deepest, beside the enthalpy of segregation, in 15 cases (C, S, Si and H), rev-vdW-DF2 was off by a mean 0.29 eV (23% of their mean size), and by 56% in the changes between them, which missed our mark. The first figure is 25% in RPBE, 25% in BEEF-vdW and 30% in r²SCAN+rVV10. Those on a lattice site were off by 0.70 eV (50%) and 0.75 eV (79%), against measurements that we had marked beforehand as weak.", "In random samples, the differences between a case's states and tops moved by a mean 0.01 eV (1% of their mean size) and at most 0.10 eV, in 174 cases, with two more k-points each way in rev-vdW-DF2. Lone atoms' formation energies then moved by a mean 0.01 eV (1% of their mean size) and at most 0.14 eV, in 171 cases. The Bader charges' grid wasn't tested.", "Our DFT code, a second code with its own datasets, differed on the energies between states and tops by a mean 0.02 eV (1% of their mean size) and at most 0.14 eV, in 122 cases, and in r²SCAN+rVV10 by a mean 0.02 eV (1% of their mean size) and at most 0.15 eV, in 122 cases. It didn't repeat the formation energies.", "On lattice sites, a larger slab moved those differences in rev-vdW-DF2 by a mean 0.11 eV (13% of their mean size) and at most 0.53 eV, in 18 cases, and the formation energies by a mean 0.09 eV (5% of their mean size) and at most 0.59 eV, in 20 cases.", "Between the atoms, a larger slab moved those differences in rev-vdW-DF2 by a mean 0.08 eV (4% of their mean size) and at most 0.37 eV, in 9 cases, and the formation energies by a mean 0.05 eV (4% of their mean size) and at most 0.20 eV, in 9 cases.", "With three times the starts, on the same potential, 1 of 119 states and 1 of 15 tops were new or over 0.05 eV lower."], "sites": [{"site_under_the_outermost_atoms_Å": 0.3, "the_guest_lies": "beside or over the vacancy, rather than in it", "formation_energy_eV": {"rev-vdW-DF2": 0.41, "RPBE": 0.3, "BEEF-vdW": 0.27, "r²SCAN+rVV10": 0.29, "range": "0.14 eV, 44% of their mean size", "signs": "agree"}, "energy_over_that_at_4.0_Å_eV": {"rev-vdW-DF2": -1.5, "RPBE": -1.53, "BEEF-vdW": -1.55, "r²SCAN+rVV10": -1.84, "range": "0.34 eV, 21% of their mean size", "signs": "agree"}, "in_rev-vdW-DF2": {"move_off_the_site_Å": 1.37, "height_over_the_clean_face's_outermost_atoms_Å": -0.33, "nearest_neighbours_Å": {"Si": [2.6, 2.61, 2.67, 2.68, 3.02, 3.16], "Ni": [2.82, 2.83, 2.85, 3.06]}, "bader_charge_e": 1.34, "largest_move_of_a_film_atom_Å": 1.12, "it_and_its_neighbours_Å": "Hf 0.00 0.00 -0.33; Si -2.34 0.81 0.44; Si 0.98 1.05 -2.51; Si 2.59 0.62 -0.49; Si 1.83 -1.95 -0.07; Ni -0.02 -2.63 -1.33; Ni -1.37 1.04 -2.59; Ni -2.28 -1.18 -1.56; Si -0.54 -1.14 -3.07; Ni -1.50 2.67 -0.51; Si 0.79 3.05 -0.35"}}, {"site_under_the_outermost_atoms_Å": 0.5, "the_guest_lies": "in the site", "formation_energy_eV": {"rev-vdW-DF2": 0.32, "RPBE": 0.25, "BEEF-vdW": 0.24, "r²SCAN+rVV10": 0.13, "range": "0.19 eV, 81% of their mean size", "signs": "agree"}, "energy_over_that_at_4.0_Å_eV": {"rev-vdW-DF2": -1.58, "RPBE": -1.57, "BEEF-vdW": -1.58, "r²SCAN+rVV10": -2.0, "range": "0.43 eV, 26% of their mean size", "signs": "agree"}, "in_rev-vdW-DF2": {"move_off_the_site_Å": 0.49, "height_over_the_clean_face's_outermost_atoms_Å": -0.24, "nearest_neighbours_Å": {"Si": [2.66, 2.68, 2.69, 2.77, 2.87], "Ni": [2.72, 2.95, 2.98, 3.1]}, "bader_charge_e": 1.42, "largest_move_of_a_film_atom_Å": 0.87, "it_and_its_neighbours_Å": "Hf 0.00 0.00 -0.24; Si -2.65 -0.03 -0.46; Si 0.48 0.45 -2.84; Si -0.31 2.60 0.39; Ni 1.37 2.05 -1.38; Si 0.46 -2.72 -0.06; Si 2.81 0.62 -0.21; Ni 0.47 -1.84 -2.50; Ni 2.48 -1.65 -0.29; Ni -1.74 -0.34 -2.78"}}, {"site_under_the_outermost_atoms_Å": 1.7, "the_guest_lies": "beside or over the vacancy, rather than in it", "formation_energy_eV": {"rev-vdW-DF2": 0.89, "RPBE": 0.79, "BEEF-vdW": 0.77, "r²SCAN+rVV10": 0.86, "range": "0.12 eV, 15% of their mean size", "signs": "agree"}, "energy_over_that_at_4.0_Å_eV": {"rev-vdW-DF2": -1.02, "RPBE": -1.03, "BEEF-vdW": -1.05, "r²SCAN+rVV10": -1.27, "range": "0.25 eV, 23% of their mean size", "signs": "agree"}, "in_rev-vdW-DF2": {"move_off_the_site_Å": 0.85, "height_over_the_clean_face's_outermost_atoms_Å": -0.96, "nearest_neighbours_Å": {"Ni": [2.51, 2.89, 3.0], "Si": [2.63, 2.63, 2.68, 2.73, 2.81, 2.93]}, "bader_charge_e": 1.36, "largest_move_of_a_film_atom_Å": 1.29, "it_and_its_neighbours_Å": "Hf 0.00 0.00 -0.96; Ni 2.13 -1.18 -1.56; Si 0.01 2.49 -0.12; Si -2.31 1.11 -0.35; Si 1.38 0.33 -3.23; Si -0.68 -1.77 1.02; Si -1.95 -1.37 -2.43; Ni -2.53 -1.18 -0.21; Si -1.65 1.66 -2.72; Ni 0.56 2.47 -2.55"}}, {"site_under_the_outermost_atoms_Å": 4.0, "the_guest_lies": "in the site", "formation_energy_eV": {"rev-vdW-DF2": 1.91, "RPBE": 1.83, "BEEF-vdW": 1.82, "r²SCAN+rVV10": 2.13, "range": "0.31 eV, 16% of their mean size", "signs": "agree"}, "in_rev-vdW-DF2": {"move_off_the_site_Å": 0.42, "height_over_the_clean_face's_outermost_atoms_Å": -3.69, "nearest_neighbours_Å": {"Si": [2.53, 2.54, 2.58, 2.59, 2.65, 2.71], "Ni": [2.64, 2.65, 2.71, 2.88]}, "bader_charge_e": 1.22, "largest_move_of_a_film_atom_Å": 0.47, "it_and_its_neighbours_Å": "Hf 0.00 0.00 -3.69; Si -1.89 -0.50 -2.07; Si 1.93 1.50 -2.99; Si 1.45 -1.91 -2.72; Si -0.60 1.29 -5.85; Ni -2.33 1.11 -4.23; Si -0.78 -2.01 -5.24; Ni 0.00 1.32 -1.39; Ni 1.77 1.07 -5.44; Si 1.75 -1.26 -5.34; Ni -0.91 -2.60 -2.84"}}], "doubts": ["Some of these results are doubtful; see the notes after them."], "notes_on_the_results": {"doubts": ["The state at 0.5 Å isn't the lowest that was found. A structure with one of the film's atoms moved by over 1.5 Å lies 0.68 eV lower, in rev-vdW-DF2 on the structures' mesh, and such structures weren't sought for themselves.", "The state at 1.7 Å has one of the film's atoms 1.3 Å off its site, so its energy includes that rearrangement.", "The state at 4.0 Å isn't the lowest that was found. A structure with one of the film's atoms moved by over 1.5 Å lies 0.63 eV lower, in rev-vdW-DF2 on the structures' mesh, and such structures weren't sought for themselves."]}, "run_times": ["rev-vdW-DF2 single points on a crystal at several volumes in VASP, 3 runs (1 to 8 atoms): 280 to 1,259 s each on 16 vCPUs (AMD EPYC, Intel Xeon).", "RPBE single points on a crystal at several volumes in VASP, 3 runs (1 to 8 atoms): 37 to 200 s each on 16 vCPUs (AMD EPYC).", "BEEF-vdW single points on a crystal at several volumes in VASP, 3 runs (1 to 8 atoms): 380 to 592 s each on 16 vCPUs (AMD EPYC).", "r²SCAN+rVV10 single points on a crystal at several volumes in VASP, 3 runs (1 to 8 atoms): 106 to 719 s each on 16 vCPUs (AMD EPYC, Intel Xeon).", "a search with the learned potential PET-MAD, 5 runs (76 atoms): 60 to 128 s each on 16 vCPUs (AMD EPYC).", "rev-vdW-DF2 relaxation of a slab in VASP, with the learned potential PET-MAD choosing the steps, 11 runs (76 atoms): 376 to 1,473 s each on 16 vCPUs (AMD EPYC, Intel Xeon).", "rev-vdW-DF2 single point on a slab in VASP, with Bader's charges by critic2, 6 runs (76 atoms): 584 to 1,065 s each on 16 vCPUs (AMD EPYC, Intel Xeon).", "RPBE, BEEF-vdW and r²SCAN+rVV10 single points on a slab in VASP, 5 runs (76 atoms): 3,173 to 5,388 s each on 16 vCPUs (AMD EPYC, Intel Xeon).", "rev-vdW-DF2 test for spin in VASP, 5 runs (76 atoms): 1,627 to 4,958 s each on 16 vCPUs (AMD EPYC, Intel Xeon)."]}